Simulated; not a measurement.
{"formula": "V2WMo", "space_group": "P4/mmm", "property": "orbital make-up of the electronic states", "method": {"name": "r²SCAN, with Löwdin's projections of the states", "program": "our DFT code", "known_error": "In our tests on 61 crystals, our DFT code and VASP agreed within 0.05 eV on a centre and 1 point on a share nine times in ten, but another choice of orbitals often changes a share by 10 to 60% of itself, and typically moves a centre by 0.1 eV, or by 0.3 for an early metal's d and 0.7 for a metal's p."}, "notes": ["Our DFT code projects the states on free atoms' orbitals, made orthogonal by Löwdin's method, and our own script averages over energy, so counts and shares are approximate.", "A shell's centre is the mean energy of the middle 80% of its filled states, over all its element's atoms, and its marks are the means around their 10% and 90% points. Its count includes its share of the bonds, so a formally empty shell has one too.", "Energies are from the Fermi level, and states are counted down to −17 eV. A shell may have gaps between its marks, so its centre is a mean and needn't be a level. Weight in a distant band can pull a mark far out, and the centre too.", "Densities of states are of both spins, and are converged to about 5%, except beside narrow peaks and in dips. Those at the Fermi level are averaged over about 0.1 eV, so beside a steep edge they take in its tail.", "The rest of the states lies in shells that aren't named, such as most elements' outer s, or in no orbital, as between the atoms. Most metals' empty p shells aren't projected on, so their neighbours' counts and shares take in part of that weight.", "These states are calculated without spin–orbit coupling, which would split W 5d."], "structure": {"cell": {"a": 4.329, "c": 3.061}, "sites": [["V", "2e", 0, 0.5, 0.5], ["W", "1a", 0, 0, 0], ["Mo", "1c", 0.5, 0.5, 0]], "relaxed_in": "r²SCAN", "starting_structure": "a calculated one from the Alexandria database"}, "values": {"filled_shells": {"V 3d": {"electrons_per_atom": 3.9, "centre_eV": -1.58, "lower_mark_eV": -3.6, "upper_mark_eV": -0.3}, "W 5d": {"electrons_per_atom": 5.1, "centre_eV": -2.15, "lower_mark_eV": -3.9, "upper_mark_eV": -0.5}, "Mo 4d": {"electrons_per_atom": 5.4, "centre_eV": -2.12, "lower_mark_eV": -3.9, "upper_mark_eV": -0.5}}, "states_at_the_fermi_level_per_eV_per_atom": 0.71, "mean_states_per_eV_per_atom_in_ranges_from_the_fermi_level": {"−1.5 to 0 eV": 1.41, "−0.3 to 0 eV": 1.16, "0 to 0.3 eV": 0.54, "0 to 1.5 eV": 0.51}, "shares_at_the_fermi_level_percent": {"V 3d": 47, "Mo 4d": 18, "W 5d": 18, "the rest": 17}, "states_at_the_fermi_level_per_eV_per_atom_of_its_element": {"V 3d": 0.67, "W 5d": 0.5, "Mo 4d": 0.52}}, "ground_state": {"method": "r²SCAN", "program": "our DFT code", "energy_above_hull_meV_per_atom": 8, "magnetic_order": "none"}, "notes_on_the_results": {"notes": ["Within 1.5 eV of the Fermi level the density of states, per eV and atom and averaged over about 0.1 eV, is highest (1.83) at −0.55 eV. It stays above half of that from −2.28 to −0.03 eV, which reaches beyond those 1.5 eV. Within 1.5 eV of the Fermi level it is lowest (0.38) at +0.50 eV."]}, "run_times": {"this_property": ["Our DFT code, r²SCAN single point with density of states (4 atoms, 768 k-points, 4,725-point k-mesh for the density of states): 30 s on 4 vCPUs (Intel Xeon)."]}}